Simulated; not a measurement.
{"formula": "MgSnAsP", "space_group": "Cc", "property": "Bader charges", "method": {"name": "r²SCAN+rVV10, with Bader's analysis of the density", "program": "our DFT code", "known_error": "In our tests on over 100 crystals, our DFT code's and VASP's mean charges of an element differed by 0.01 e in the median, and by about 0.3 e at most, in perchlorates, where our DFT code's match a calculation with all the electrons."}, "notes": ["A Bader charge is not an oxidation state: in a salt it's usually smaller, and in an alloy it also counts how the atoms share the space.", "Our own script averages the atoms' charges, and gives any maximum of the density on a bond between two like atoms of a non-metal or metalloid to those atoms.", "The values leave out spin–orbit coupling.", "The remaining notes are on the crystal's structure and ground state.", "The gap in r²SCAN+rVV10 is typically 20 to 30% too narrow, by our tests."], "values": {"mean_charges_e": {"Mg": 1.61, "Sn": 0.95, "As": -1.21, "P": -1.35}, "mean_basin_volumes_Å3": {"Mg": 7.0, "Sn": 23.5, "As": 37.8, "P": 35.8}}, "structure": {"cell": {"a": 8.455, "b": 8.457, "c": 7.181, "beta": 125.78}, "sites": [["Mg", "4a", 0, 0.1332, 0], ["Sn", "4a", 0.0102, 0.3784, 0.5001], ["As", "4a", 0.131, 0.1234, 0.7495], ["P", "4a", 0.1301, 0.3782, 0.2507]], "relaxed_in": "r²SCAN+rVV10", "starting_structure": "a calculated one from the Open Quantum Materials Database"}, "ground_state": {"method": "r²SCAN+rVV10", "program": "our DFT code", "energy_above_hull_meV_per_atom": 2, "magnetic_order": "none"}, "run_times": {"this_property": ["Our DFT code, r²SCAN+rVV10 single point with Bader charges (8 atoms, 200 k-points): 35 s on 4 vCPUs (AMD EPYC)."]}}